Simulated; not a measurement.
{"formula": "MgAs2", "space_group": "I4_122", "property": "vacancy", "of": {"defect": "Mg vacancy", "charge": 0}, "method": {"name": "r²SCAN supercell, relaxed in a fixed cell", "program": "dft", "known_error": "In 25 pure metals the vacancy's energy was 0.3 eV from the measured one on average and up to 1.1 eV off, and five vacancies other than O's in compounds with a gap were 0.2 to 1.1 eV too low; no alloy or metallic compound was checked, and of magnetic compounds only two oxides, whose O vacancies were 0.3 and 0.9 eV too high."}, "notes": ["Only the neutral defect was calculated, though in a crystal with a gap a charged one may cost less.", "The remaining notes are on the crystal's structure and ground state.", "The gap in r²SCAN is typically 20 to 30% too narrow, by our tests."], "caution": "The crystal's structure or ground state is in some doubt; see the notes after the results.", "values": {"formation_energy_with_its_atom_put_in_its_element_eV": null, "element_as": null, "change_of_net_moment_muB": null}, "structure": {"cell": {"a": 7.945, "c": 4.602}, "sites": [["Mg", "4a", 0, 0, 0], ["As", "8f", 0.4432, 0.25, 0.125]], "relaxed_in": "r²SCAN", "starting_structure": "a calculated one from the Alexandria database"}, "ground_state": {"method": "r²SCAN", "program": "dft", "energy_above_hull_meV_per_atom": 46, "magnetic_order": "none"}, "notes_on_the_results": {"notes": ["Its energy isn't settled. Of the 49 atoms over 5.3 Å away, it moves 2 by more than the 0.5 Å that is allowed. The largest such move is Mg's 0.53 Å, so the supercell may be too small for it, or the crystal unstable. In a supercell of 72 atoms that repeats every 11.2 Å, the calculation gave 3.48 eV for the vacancy, against hcp Mg (space group P6_3/mmc). A lone vacancy's energy in this crystal may be very different, so nothing here counts as a value. A learned potential (PET-OMat) gave DFT its first guess. Three further starting structures for DFT had a new bond between two of the vacancy's anions. One of those gave the lowest form.", "The remaining notes are on the crystal's structure and ground state.", "Only estimates put some other structures of this formula higher, so one may still be lower. They rest on stored DFT results in the DFT code's r²SCAN+rVV10, shifted by a fit to the scale of the DFT code's r²SCAN. Only the shift depends on structures that a learned potential relaxed."]}, "run_times": {"this_property": ["The learned potential PET-OMat, relaxations of a supercell with a vacancy (71 atoms, 1 defect position): 37 s on 16 vCPUs (AMD EPYC).", "r²SCAN relaxation in a fixed cell, 10 runs (4 k-points): from 38 s (71 atoms, 6 steps) to 2.8 min (71 atoms, spin-polarised, 4 steps) on 16 vCPUs (Intel Xeon), summing to 12 min.", "r²SCAN single point, 12 runs (71 atoms): from 34 s to 1.8 min (both of those: 4 k-points, spin-polarised) on 16 vCPUs (Intel Xeon), summing to 11 min.", "r²SCAN single point, 2 runs (6 atoms): 7 s (48 k-points) and 8 s (96 k-points) on 4 vCPUs (Intel Xeon).", "Together these used 6.4 vCPU-hours.", "Its runs, timed or not, include those on the perfect crystal, but not any shared ones behind its element's energy."]}}